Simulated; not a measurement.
{"property": "capture of carriers at a defect's level", "host": "α-Al₂O₃", "formula": "Al2O3", "space_group": "R-3c", "defect": "Ge on a site of Al next to a vacancy of O", "symbol": "Ge_Al–v_O", "level": "(+2/+1)", "series": ["Capture at the levels of Ge_Al–v_O in α-Al₂O₃", "Capture at the (+2/+1) level of Ge_Al in α-Al₂O₃, alone and with a neighbouring defect", "Capture at the (+2/+1) level of v_O in α-Al₂O₃, alone and with a neighbouring defect"], "method": "Every value is calculated by DFT, and not measured, in our plane-wave PAW DFT code. Each is under its method's name: the screened hybrid HSE06; DD-r²SCAN, which is r²SCAN with a share of 1/ε∞ = 0.322 of unscreened exact exchange; the middle-range hybrid HISS; or plain r²SCAN, whose gap is too narrow. The cell has 190 sites, on r²SCAN's lattice, with one mean-value k-point and smooth cutoffs centred on 510 eV (HSE06 and HISS) and 540 eV (DD-r²SCAN and r²SCAN). Each charge's start came from a search of many sites, shapes and spins in r²SCAN and HSE06, on an earlier build. HSE06 relaxed those starts. To find two states that a downhill path joins, one charge's structure is then given the other charge and relaxed. Each method relaxed both states at those spins, and followed each along the line through the minima, with closed shells kept unpolarised. Lower electronic states were searched for at both minima's structures, and not at the other points. The points take a looser SCF tolerance than the default, which moved a test's energy by under 0.2 meV. Where the carrier leaves its orbital on the defect, the difference of the two curves is extended as a straight line. Levels have Kumagai and Oba's correction (Phys. Rev. B 89, 195205), and count from that method's own band edges. The ions beyond the cell are added, as a second vibration that a point charge displaces, to the relaxation energies, Huang–Rhys factors, light, barriers and cross-sections. Cross-sections follow Alkauskas, Yan and Van de Walle (Phys. Rev. B 90, 075202), on each method's anharmonic curves. All take HSE06's electron–phonon coupling with the bands within 26 meV of the edge, uncorrected for the cell's charge, and a point charge's Sommerfeld factor at HSE06's harmonic mean mass. That analysis is by our own code. There is no spin–orbit coupling, dispersion term, vibrational entropy or narrowing of the gap by vibrations.", "lab_check": {"result": "This kind missed most of the marks that were set before it was compared with measurements. Only its levels passed. The figures are HSE06's, mostly for Si, Ge and GaN, and no gate oxide or silicon nitride was checked.", "levels": "Passed in HSE06 and DD-r²SCAN, and missed in the other two. 55 of 57 were found, and missed by 0.13 eV on average (10% of the gap), and by up to 0.67. DD-r²SCAN's missed by 0.13, HISS's by 0.18 and r²SCAN's by 0.28. Differences within a host missed by 0.14 eV, which is 90% of their mean size, though those over 0.2 eV had the right sign in 93% of pairs. The only three in oxides (Ga₂O₃ and ZnO) were all about 0.4 eV too shallow (34 to 71% of their depth). HSE06's gaps of GaN and AlN are 8% too narrow, and the other hybrids' 5 to 16% too wide. Oxides' gaps may be further off.", "relaxation_energies": "Missed. 20 were too large by 0.17 eV on average (53% of the measured mean), as an offset and not a factor, and the other hybrids' were larger still. In GaN about 0.07 eV of that comes from how the measured ones are defined. Changes within a host were good to 28%, and those over 0.1 eV had the right sign in 96% of pairs. Ten phonon energies were 37% too low, largely as they leave out the ions beyond the cell.", "light": "Missed. All 16 energies were too low, by 0.45 eV on average (17%; DD-r²SCAN's missed by 12% and HISS's by 11%) and by up to 1.3 in ZnO, though changes over 0.2 eV within a host all had the right sign. Ten widths in GaN were within 11% on average, but their order was unreliable.", "cross_sections": "Missed badly. 30 of 44 got a value. The 16 that release under three times their relaxation energy were off by a median factor of 10, and by up to 10⁵. The other 14 were off by a median factor of about 6,000, and by up to 10¹⁰ or more, nearly all too low, as were all 7 at attractive centres.", "barriers": "Missed. The cross-sections' own had a value for only 11, which missed by 0.02 eV on average, or as much as their size. Of the 16 classical barriers on the curves, 8 were under 0.1 eV, and the rest were 0.12 to 2.3 eV. So a high barrier or a small cross-section here doesn't show that the real capture is slow."}, "known_error": "A random sample, of 69 levels of 25 defects, was repeated in HSE06 in a cell about twice as large, at one k-point. In gaps over 2 eV the levels moved by 0.3% of the gap on average, the relaxation energies by 1.5% of their mean and the barriers by 5% of theirs. In narrower gaps those were 1.3%, 7% and 27%, the last mostly in a few cases. Cross-sections typically moved under twofold, but at worst by over 10⁵ (in Ge). By the later, fuller set of those repeats, about one in nine distances between the minima, and one in seven Huang–Rhys factors, moved by 10% or more. Searching 26 crossings in all coordinates changed their barriers by about 20% of their mean, and lowered 5 by over 0.1 eV. In a small cell, VASP's HSE06 repeated 172 sums of the two relaxation energies to 0.3% of their mean in the wider gaps, and to 0.5% in the narrower. In one more it ended in another electronic state, and was 55% higher. A barrier that rests on an extended curve is rough. Searching 61 defects again, with three times the random moves, found a lower state at 7 of their 183 stable charges (4%).", "definitions": "Q is the mass-weighted distance along the straight line from the higher charge's minimum (x = 0) to the lower's (x = 1). A charge's relaxation energy is its energy at the other's structure above its own minimum. Its phonon energy is from the cell's curvature along Q about that minimum, and its Huang–Rhys factor counts the phonons in its relaxation. A barrier on the curves is the least classical energy at which the two states meet, with the carrier at its band's edge. Tunnelling or a crossing off the line can make a real activation energy far lower, and a repulsive centre's field adds to it. Marcus's is (released − λ)²/4λ, for the mean relaxation energy λ, where the two are within twofold. A capture is inverted if it releases more than the final charge's relaxation energy. Light's energies are vertical ones, between the level and that band's edge. They're given where they lie in the gap and both charges keep the carrier on the defect, and don't show that it glows. A width is at half height, for a Gaussian. It takes one vibration along the line for all those in the cell, and so is narrower than they would give wherever soft and stiff ones both take part. A cross-section is for direct capture by many phonons alone, into one final structure, and is the coefficient over √(3kT/m), with the density-of-states mass. It leaves out capture through excited or hydrogen-like states, other vibrations, Auger capture and light, so a real one can be far larger. The carrier is taken to be in its band, though many oxides trap holes by themselves. A host's atom between the sites, with an empty site beside it, has sometimes just swung aside by about 1 Å, with its bonds whole. A small v is a vacancy.", "notes_with_values_in_HSE06_unless_they_name_another_method": ["Some of these results are doubtful; see the notes after them."], "band_gap_eV": {"HSE06": 8.11, "DD-r²SCAN": 10.15, "HISS": 9.45, "r²SCAN": 7.15}, "level_above_valence_band_eV": {"HSE06": 2.26, "DD-r²SCAN": 3.44, "HISS": 2.94, "r²SCAN": 1.46}, "distance_between_the_minima_u½Å": {"HSE06": 3.88, "DD-r²SCAN": 3.93, "HISS": 4.05, "r²SCAN": 3.82}, "longest_move_of_an_atom_Å": {"HSE06": 0.43, "DD-r²SCAN": 0.43, "HISS": 0.45, "r²SCAN": 0.42}, "part_of_each_relaxation_energy_from_ions_beyond_the_cell_eV": 0.39, "states": [{"charge": 2, "net_spin_μB": 1, "structure_in_HSE06": "One Ge lies on a 6-fold site of Al, with 5 O at 1.86 to 2.00 Å. A 4-fold site of O is empty, 1.88 Å from the Ge.", "relaxation_energy_eV": {"HSE06": 1.87, "DD-r²SCAN": 2.06, "HISS": 2.1, "r²SCAN": 1.72}, "phonon_energy_meV": {"HSE06": 35, "DD-r²SCAN": 37, "HISS": 37, "r²SCAN": 34}, "Huang_Rhys_factor": {"HSE06": 46.0, "DD-r²SCAN": 49.0, "HISS": 50.0, "r²SCAN": 43.0}}, {"charge": 1, "net_spin_μB": 0, "structure_in_HSE06": "One Ge lies 0.42 Å from a 6-fold site of Al, with 5 O at 1.90 to 2.42 Å. A 4-fold site of O is empty, 1.46 Å from the Ge.", "relaxation_energy_eV": {"HSE06": 1.8, "DD-r²SCAN": 1.9, "HISS": 1.94, "r²SCAN": 1.74}, "phonon_energy_meV": {"HSE06": 29, "DD-r²SCAN": 29, "HISS": 29, "r²SCAN": 28}, "Huang_Rhys_factor": {"HSE06": 53.0, "DD-r²SCAN": 55.0, "HISS": 57.0, "r²SCAN": 51.0}}], "electron_capture": {"reaction": "Ge_Al–v_O(+2) + e⁻ → Ge_Al–v_O(+1)", "centre": "attractive", "energy_released_eV": {"HSE06": 5.86, "DD-r²SCAN": 6.71, "HISS": 6.51, "r²SCAN": 5.69}, "barrier_on_the_curves_eV": {"HSE06": "over 2.5", "DD-r²SCAN": "over 2.5", "HISS": "over 2.5", "r²SCAN": "over 2.5"}, "Marcus's_barrier_eV": {"HSE06": 2.2, "DD-r²SCAN": "over 2.5", "HISS": 2.49, "r²SCAN": 2.27}, "emitted_light_eV": {"HSE06": 4.05, "DD-r²SCAN": 4.82, "HISS": 4.56, "r²SCAN": 3.95}, "its_width_at_0_K_eV": {"HSE06": 0.65, "DD-r²SCAN": 0.66, "HISS": 0.66, "r²SCAN": 0.65}, "absorbed_light_that_frees_the_carrier_eV": {"HSE06": 7.73, "DD-r²SCAN": 8.77, "HISS": 8.61}, "doubts_on_the_cross_section": "In HSE06 the capture releases over three times its relaxation energy, where one vibration gives far too little, and other routes usually take over. An attractive centre often captures much faster through its hydrogen-like states.", "direct_multiphonon_cross_section_at_300_K_cm²": {"HSE06": "under 1e-24", "DD-r²SCAN": "under 1e-24", "HISS": "under 1e-24", "r²SCAN": "under 1e-24"}, "in_HSE06": {"coupling_eV_per_u½Å": 0.075, "coupling_taken_at": "Ge_Al–v_O(+1)", "Sommerfeld_factor_at_300_K": 20.0}}, "hole_capture": {"reaction": "Ge_Al–v_O(+1) + h⁺ → Ge_Al–v_O(+2)", "centre": "repulsive", "energy_released_eV": {"HSE06": 2.26, "DD-r²SCAN": 3.44, "HISS": 2.94, "r²SCAN": 1.46}, "barrier_on_the_curves_eV": {"HSE06": 0.03, "r²SCAN": 0.01}, "Marcus's_barrier_eV": {"HSE06": 0.02, "DD-r²SCAN": 0.27, "HISS": 0.1, "r²SCAN": 0.01}, "emitted_light_eV": {"HSE06": 0.39, "DD-r²SCAN": 1.37, "HISS": 0.84}, "its_width_at_0_K_eV": {"DD-r²SCAN": 0.68}, "absorbed_light_that_frees_the_carrier_eV": {"HSE06": 4.06, "DD-r²SCAN": 5.33, "HISS": 4.88, "r²SCAN": 3.2}, "doubts_on_the_cross_section": "With the coupling at Ge_Al–v_O(+1) instead, HSE06 gives 1e-20 cm².", "direct_multiphonon_cross_section_at_300_K_cm²": {"HSE06": 9.3e-19, "DD-r²SCAN": 1.9e-21, "HISS": 1.3e-19, "r²SCAN": 1.2e-18}, "its_range_among_the_hybrids_in_decades": 2.7, "in_HSE06": {"coupling_eV_per_u½Å": 0.0061, "coupling_taken_at": "Ge_Al–v_O(+2)", "Sommerfeld_factor_at_300_K": 0.0013, "coefficient_at_300_K_cm³_per_s": 7.4e-12, "cross_section_cm²": {"150 K": 1.1e-19, "450 K": 2.5e-18}, "its_activation_energy_near_300_K_eV": 0.07}}, "agreement_between_methods": {"the_level_lies": {"in the gap's lower half": "HSE06, DD-r²SCAN, HISS and r²SCAN"}, "the_lower_barrier_on_the_curves_is": {"the hole's": "HSE06, DD-r²SCAN, HISS and r²SCAN"}, "the_electron's_capture_is": {"inverted": "HSE06, DD-r²SCAN, HISS and r²SCAN"}, "the_hole's_capture_is": {"inverted": "HSE06, DD-r²SCAN and HISS", "not inverted": "r²SCAN"}, "range_of_λ_among_the_hybrids_as_percent_of_its_mean": 9}, "atoms_in_HSE06": {"orbital_that_takes_the_carrier": "By Löwdin's projections at x = 0.5 and one k-point, which can make like atoms differ, it has 38% on Ge1 (mostly p), 8% on O4 (mostly p), 8% on O5 (mostly p), 7% on Al1 (mostly p), 6% on O2 (mostly p) and 6% on O1 (mostly p), and 1% on the half of the atoms that is furthest from the defect.", "bonds_and_near_distances_that_change_most_Å_from_+2_to_+1": ["O3–Ge1 1.922 → 2.416", "Al1–Ge1 3.431 → 2.974", "Al2–Ge1 3.660 → 3.237", "Al3–Ge1 2.931 → 2.727", "O5–Ge1 1.998 → 2.137", "Al4–O3 2.014 → 1.900", "O4–Ge1 1.972 → 2.077", "O3–Al6 1.911 → 1.831", "Al5–O3 1.892 → 1.816"], "shortest_distances_between_a_vacancy's_neighbours_Å": ["Al–Ge 2.93 → 2.73 (2.79 in the perfect crystal)", "Al–Al 2.85 → 2.82 (2.65 in the perfect crystal)", "Al–Al 3.06 → 2.99 (2.79 in the perfect crystal)", "Al–Ge 3.43 → 2.97 (3.22 in the perfect crystal)", "Al–Ge 3.66 → 3.24 (3.50 in the perfect crystal)", "Al–Al 3.86 → 3.78 (3.50 in the perfect crystal)"], "columns": "atom | place at x = 0, in Å from the defect's middle | move to x = 1, in Å | moments at x = 0 and 1, in μB | Bader charges likewise", "nearest_atoms": ["Ge1 | -0.83 -0.06 0.42 | 0.32 -0.01 -0.28 | 0.36 0.00 | 1.94 1.31", "O1 | -1.74 1.33 -0.41 | 0.02 -0.02 0.00 | 0.07 0.00 | -1.56 -1.58", "O2 | -1.58 -1.55 -0.41 | 0.01 -0.01 -0.01 | 0.07 0.00 | -1.56 -1.58", "O3 | -2.25 -0.04 1.73 | -0.04 -0.02 0.06 | 0.00 0.00 | -1.61 -1.67", "O4 | -0.10 -1.33 1.74 | 0.01 0.00 0.00 | 0.08 0.00 | -1.60 -1.63", "O5 | -0.05 1.21 1.75 | 0.01 0.02 0.02 | 0.08 0.00 | -1.61 -1.64", "Al1 | 1.63 -1.60 -1.39 | -0.04 0.06 0.04 | 0.07 0.00 | 2.55 2.54", "Al2 | 1.62 1.42 -1.85 | -0.02 -0.01 0.04 | 0.04 0.00 | 2.57 2.57", "Al3 | 1.62 1.43 1.00 | -0.02 -0.01 0.00 | 0.06 0.00 | 2.57 2.57", "Al4 | -0.81 -0.05 3.13 | -0.03 0.00 -0.11 | 0.00 0.00 | 2.59 2.59", "Al5 | -3.24 1.35 0.90 | 0.08 -0.07 0.03 | 0.00 0.00 | 2.59 2.59", "Al6 | -3.21 -1.44 2.60 | 0.01 0.02 -0.01 | 0.00 0.00 | 2.59 2.59"]}, "curves_in_HSE06": {"columns": "x | Q in u½Å | the cell's energy in eV above its own minimum, of Ge_Al–v_O(+2) | of Ge_Al–v_O(+1). Brackets mark a point that the curve leaves out, as one charge's electrons are changing their state there or before it, and a dash one that wasn't obtained.", "points": ["-0.83 | -3.22 | 2.673 | 6.258", "-0.66 | -2.56 | 1.460 | 4.655", "-0.47 | -1.84 | 0.649 | 3.376", "-0.28 | -1.08 | 0.197 | 2.402", "0.00 | 0.00 | 0.000 | 1.410", "0.25 | 0.97 | 0.118 | 0.788", "0.50 | 1.94 | 0.429 | 0.354", "0.75 | 2.91 | 0.890 | 0.091", "1.00 | 3.88 | 1.476 | 0.000", "1.31 | 5.09 | 2.350 | 0.150", "1.62 | 6.29 | (3.227) | 0.612", "1.93 | 7.48 | – | 1.410", "2.25 | 8.72 | – | 2.610"]}, "host_crystal": {"primitive_cell_Å": ["-4.7596 0.0000 0.0000", "2.3798 -4.1219 0.0000", "-2.3798 1.3740 4.3321"], "supercell_matrix": [[-2, -3, -1], [0, 2, -1], [3, 0, -1]], "nearest_image_Å": 12.7, "means_over_directions_in_r²SCAN": {"optical_permittivity": 3.1, "static_permittivity": 10.1, "mean_longitudinal_optical_phonon_meV": 108}, "masses_of_one_band_and_valley_in_HSE06": {"electron": {"density_of_states": 0.38, "harmonic_mean": 0.38}, "hole": {"density_of_states": 2.1, "harmonic_mean": 0.9}}}, "notes_on_the_results": {"notes_with_values_in_HSE06_unless_they_name_another_method": ["Ge_Al–v_O(+2) is never the lowest charge (a negative U), by at least 0.09 eV: +3 and +1 are equal at 2.35 eV from the valence band's edge."]}, "run_times": ["HSE06 relaxation and search for lower electronic states in our DFT code, 3 runs (189 atoms): 17 to 20 s each on one H100.", "HSE06 in our DFT code: both charges' relaxations, the points of both curves, and the searches for lower electronic states (189 atoms): 149 s on one H100.", "HSE06 relaxation of the perfect supercell, and band edges in the primitive cell, in our DFT code (190 atoms): 22 s on one H200.", "HSE06 electron–phonon couplings with the band edges in our DFT code (189 atoms): 109 s on one H100.", "DD-r²SCAN in our DFT code: both charges' relaxations, the points of both curves, and the searches for lower electronic states (189 atoms): 210 s on one H100.", "DD-r²SCAN relaxation of the perfect supercell, and band edges in the primitive cell, in our DFT code (190 atoms): 14 s on one H200.", "HISS in our DFT code: both charges' relaxations, the points of both curves, and the searches for lower electronic states (189 atoms): 186 s on one H100.", "HISS relaxation of the perfect supercell, and band edges in the primitive cell, in our DFT code (190 atoms): 28 s on one H200.", "r²SCAN in our DFT code: both charges' relaxations, the points of both curves, and the searches for lower electronic states (189 atoms): 616 s on 32 vCPUs (AMD EPYC 9755).", "r²SCAN relaxation of the perfect supercell, and band edges in the primitive cell, in our DFT code (190 atoms): 12 s on 32 vCPUs (AMD EPYC)."]}